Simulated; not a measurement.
{"formula": "Rh5PdIn6", "space_group": "Cmmm", "property": "Bader charges", "method": {"name": "r²SCAN, with Bader's analysis of the density", "program": "our DFT code", "known_error": "In our tests on over 100 crystals, our DFT code's and VASP's mean charges of an element differed by 0.01 e in the median, and by about 0.3 e at most, in perchlorates, where our DFT code's match a calculation with all the electrons."}, "notes": ["A Bader charge is not an oxidation state: in a salt it's usually smaller, and in an alloy it also counts how the atoms share the space.", "Our own script averages the atoms' charges, and gives any maximum of the density on a bond between two like atoms of a non-metal or metalloid to those atoms.", "Electrons between the atoms, as in an electride, count as an atom's unless the density has a maximum there."], "values": {"mean_charges_e": {"Rh": -0.7, "Pd": -0.57, "In": 0.68}, "mean_basin_volumes_Å3": {"Rh": 18.2, "Pd": 17.6, "In": 15.1}}, "structure": {"cell": {"a": 4.603, "b": 13.817, "c": 6.271}, "sites": [["Rh", "2a", 0, 0, 0], ["Rh", "4i", 0, 0.3349, 0], ["Rh", "4j", 0, 0.3346, 0.5], ["Pd", "2d", 0, 0, 0.5], ["In", "4l", 0, 0.5, 0.2483], ["In", "8n", 0, 0.1683, 0.2494]], "relaxed_in": "r²SCAN", "starting_structure": "a calculated one from the Alexandria database"}, "ground_state": {"method": "r²SCAN", "program": "our DFT code", "energy_above_hull_meV_per_atom": 11, "magnetic_order": "none"}, "run_times": {"this_property": ["Our DFT code, r²SCAN single point with Bader charges (12 atoms, 432 k-points): 50 s on 4 vCPUs (AMD EPYC)."]}}